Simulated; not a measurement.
{"formula": "BaMgIrAl2", "space_group": "P4/mmm", "property": "plasma frequency and Fermi velocity", "method": {"name": "r²SCAN", "program": "The DFT code and BoltzTraP2 26.3.1", "known_error": "In our tests on 28 metals, its plasma frequencies missed the measured ones by 13% in the median and were mostly too high, most of all in the magnets Fe and FeSn, at 1.7 and 2.6 times the measured."}, "notes": ["BoltzTraP2 interpolated the bands from 1045 irreducible k-points. The sums over the Fermi surface are at 300 K, without spin–orbit coupling. The plasma frequency is Drude's, unscreened. All electrons are taken to have one mean free path λ, which isn't calculated. Correlations that make electrons heavier are left out.", "These are the figures of the magnetic order that is given, and can change much with that order."], "caution": "The crystal's structure or ground state is in some doubt; see the notes after the results.", "structure": {"cell": {"a": 4.826, "c": 5.095}, "sites": [["Ba", "1a", 0, 0, 0], ["Mg", "1c", 0.5, 0.5, 0], ["Ir", "1d", 0.5, 0.5, 0.5], ["Al", "2e", 0, 0.5, 0.5]], "relaxed_in": "r²SCAN", "starting_structure": "a calculated one from the Alexandria database"}, "values": {"plasma_frequency_eV": 2.62, "rms_fermi_velocity_1e5_m_per_s": 4.37, "resistivity_times_mean_free_path_1e-16_ohm_m2": 33.2, "lowest_plasma_frequency_eV": 2.47, "highest_plasma_frequency_eV": 2.7, "resistivity_times_mean_free_path_along_best_axis_1e-16_ohm_m2": 31.2, "resistivity_times_mean_free_path_along_worst_axis_1e-16_ohm_m2": 38.3, "spin_polarisation_of_current_percent": 14}, "ground_state": {"method": "r²SCAN", "program": "dft", "energy_above_hull_meV_per_atom": 23, "magnetic_order": "ferromagnetic"}, "notes_on_the_results": {"notes": ["The plasma frequency is 2.70 eV in the ab plane and 2.47 along c, with a root mean square of 2.62.", "The resistivity times λ is 31.2 × 10⁻¹⁶ Ω m² in the ab plane and 38.3 along c, with a harmonic mean of 33.2.", "The mean plasma frequency is 1.98 eV for the majority spin and 1.72 eV for the minority spin, which add in squares. In these sums the two spins have 0.13 and 0.20 states per eV and atom, with root-mean-square velocities of 5.20 and 3.70 × 10⁵ m/s. With one relaxation time, the current's spin polarisation is 14%, in favour of the majority spin.", "The remaining notes are on the crystal's structure and ground state.", "DFT often gives a metal weak moments that the real one lacks, so this one's may not be real."]}, "run_times": {"this_property": ["r²SCAN single point with band energies (5 atoms, 700 k-points, bands at 70 k-points, spin-polarised): 24 s on 4 vCPUs (AMD EPYC).", "r²SCAN single point with band energies, 6 runs (5 atoms, 700 k-points, spin-polarised): from 10 s (bands at 320 k-points) to 18 s (bands at 1,045 k-points) on 16 vCPUs (AMD EPYC), summing to 75 s.", "BoltzTraP2, band interpolation and Boltzmann transport, 4 runs (5 atoms, 6 bands): from 4 s (70 irreducible k-points) to 12 s (1,045 irreducible k-points) on 4 vCPUs (AMD EPYC), summing to 29 s.", "Together these used 24 vCPU-minutes."]}}